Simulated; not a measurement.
{"film": "amorphous In–Ga–Zn oxide (In:Ga:Zn = 5:1:3)", "defect": "one added H", "method": "Plane-wave PAW DFT in VASP 6.6.1, with the potentials In_d, Ga_d_GW, Zn, O and H, at 450 eV, in a periodic amorphous cell of about 72 metal atoms, made self-consistent at the one k-point (¼, ¼, ¼). Each run begins with a rough one in PBEsol, which in a charged cell gives a BRMIX warning, as it starts from neutral atoms. Every run is a single point at a structure that r²SCAN relaxed in our DFT code, in a cell that a learned potential had quenched. A defect's structure is a minimum from a search about one site. It needn't be the lowest there, nor its charge the stable one. The cell has one defect for about 100 O, and a uniform background cancels any charge. Its O are matched to the perfect film's by the least movement, which also names any vacant site, and a distance from the defect is from the nearest of that site and its H. r²SCAN and LAK are meta-GGAs, and HSE06 is a screened hybrid. A shift is a core electron's binding energy, as XPS sees it, less its element's mean in the perfect cell. An initial-state shift has no hole, and is that of the depth of r²SCAN's 1s level, for the metals too. A shift with the hole comes from the cost in total energy of taking an electron from one atom's O 1s, In 3d, Ga 2p or Zn 2p shell and out of the cell, while the valence electrons relax, without spin, and the atoms and the other core electrons are held. That cost less the 1s level's depth is set against its mean over eight O, or two atoms of that metal, drawn at random from the perfect cell, and the difference is added to the initial-state shift. A defect's cell is aligned with the perfect one on the levels of the half of the atoms that lie furthest from the defect. The atoms described are any hydroxyl's O, the nearest metal to any H on metal and, where electrons are trapped, the nearby metal or pair of metals whose spheres gain most s electrons in r²SCAN. Beside an H, those must also match the metals that hold the electrons in our DFT code. If that leaves no O or no metal, the most changed one is added, which is that within 4 Å whose 1s level the defect moves most, up or down. In, Ga and Zn count as bonded to O within 2.65, 2.35 and 2.5 Å, and to H within 2.45, 2.2 and 2.25, and H to O within 1.3.", "film's_making": "The film is modelled by 6 cubic, periodic and stoichiometric cells of 168 atoms, with no surface and no hydrogen of their own. A learned potential cooled each from a melt, at 10 K/ps from 1,900 to 700 K, at no pressure. 2 more of this film's cells were dropped for beginning to crystallise. r²SCAN relaxed the cells to zero pressure, though a cube keeps a shear stress of about 1 GPa, and aged them: it put a vacancy (neutral, and +2) or a proton at each O, or a hydride beside each metal atom, relaxed, undid that and relaxed again, and kept any form that was over 0.04 eV lower with no O–O or metal–metal bond. A wider search can still find lower ones. A sputtered or ALD film isn't made so, and its structure may differ.", "known_errors": "An initial-state shift can have the wrong sign beside a defect: in our first 450 or so defects, r²SCAN's hole added 0.4 to 1.0 eV at a hydroxyl, and took 0.3 to 1.0 eV from a metal with trapped electrons, 0.2 ± 0.1 from a hydride's metal and 0.1 ± 0.2 from an O beside a vacancy. Beside a charged defect that was alone, with no free carriers, the shifts would be roughly 0.2 eV higher for each positive charge and lower for each negative one, which can be 100% of them, and that isn't added. The few drawn atoms leave the zero of the shifts with a hole unsure by about 0.04 eV, or 8% of a shift of 0.5 eV. In five defects' cells, a cutoff of 600 eV or four k-points moved r²SCAN's shifts by at most 0.01 eV, or 2% of their mean size. Between gases, such shifts were within about 5% of those of PySCF with all electrons, though each metal had only two or three gases. No larger cell was tried, and no second code has repeated a film.", "lab_check": "Against hydroxyls' measured O 1s shifts in eight crystalline hydroxides and oxyhydroxides, r²SCAN's were 14% (0.16 eV) off on average, mostly too small, which passes our bar of 25%. LAK's and HSE06's were 12% off. In amorphous InGaZnO₄, ZnGa₂O₄ and ZnAl₂O₄, seven separations of O 1s from a metal's line, less the same in that metal's own oxide, were 92% (0.23 eV) off in r²SCAN, which misses that bar, though the sources themselves scatter by 0.1 to 0.3 eV. The shifts of metal–metal bonds in GaSe and InSe had the right sign and were 33% too small, but are too few for a test. No shift at a vacancy or a hydride was checked.", "series": "XPS shifts: added H atoms in amorphous In–Ga–Zn oxide (In:Ga:Zn = 5:1:3)", "cell": {"name": "cell 4, site 101", "atoms_with_no_defect": "In40 Ga8 Zn24 O96", "side_Å": 13.02, "film's_density_g/cm³": 6.31}, "charge": "+1", "hydrogen_is": "a hydroxyl", "atoms_within_4_Å_of_the_defect_or_described_below,_by_their_numbers_in_this_cell,_xyz_in_Å": "H 168: 0.00 0.00 0.00; O 85: 0.43 0.77 0.47; O 101: -0.56 -1.42 -0.39; Zn 62: 0.56 -0.48 2.04; Ga 45: 0.17 -1.27 -2.20; In 21: -0.56 2.62 -0.08; In 29: -2.56 -0.57 -0.62; In 26: 2.41 0.99 -0.68; O 94: 1.64 -0.19 -2.21; O 142: -2.33 1.50 0.61; O 121: 2.95 -0.59 0.71; O 152: -1.45 -0.68 -2.73; O 146: 0.75 -2.40 2.17; In 13: -0.29 -3.31 0.52; O 114: 1.40 2.89 -1.04; O 117: -1.02 -0.11 3.24; Zn 59: -2.63 0.44 2.36; O 93: 1.62 0.80 3.10; O 147: -1.20 2.63 -2.12; O 95: -3.47 -0.99 1.22; Zn 69: -2.15 1.17 -3.02", "about_this_form": ["This form is a minimum in r²SCAN, but not in HSE06. Relaxing it in HSE06 in our DFT code led to another structure, with a move of 0.5 Å. All values here, HSE06's included, are at r²SCAN's structure."], "atoms": [{"line": "O 1s of atom 85", "is": "a hydroxyl's O", "neighbours_(and_how_many_O_each_metal_has)": "Zn at 2.01 Å (4 O), In at 2.17 Å (5 O), In at 2.30 Å (6 O); H at 1.002 Å", "from_the_defect_Å": 1.0, "in_the_perfect_film": "Zn at 1.90 Å (5 O), In at 2.02 Å (5 O), In at 2.14 Å (6 O)", "moved_from_there_Å": 0.18, "initial-state_shift_in_r²SCAN_eV": 0.83, "of_which_the_change_from_the_perfect_film_eV": 1.59, "shift_with_the_hole_eV": {"r²SCAN": 1.45, "LAK": 1.58, "HSE06": 1.48}}, {"line": "Zn 2p of atom 62", "is": "the most changed metal within 4 Å", "neighbours": "O at 1.93, 1.97, 2.01 and 2.02 Å; nearest metal In at 3.05 Å", "from_the_defect_Å": 2.17, "in_the_perfect_film": "O at 1.90, 1.99, 2.06, 2.13 and 2.42 Å; nearest metal In at 3.11 Å", "moved_from_there_Å": 0.32, "initial-state_shift_in_r²SCAN_eV": 0.23, "of_which_the_change_from_the_perfect_film_eV": 0.5, "shift_with_the_hole_eV": {"r²SCAN": 0.29, "LAK": 0.32, "HSE06": 0.27}}], "other_atoms_within_4_Å": {"columns": "the atom (and its neighbours), its distance from the defect in Å, its initial-state shift in r²SCAN, and the change in that from the perfect film, in eV", "rows": ["O 101 (In2Ga, was In2GaZn) 1.57 0.47 0.29", "Ga 45 (4 O) 2.54 0.17 0.08", "In 21 (5 O) 2.68 0.59 0.40", "In 29 (6 O) 2.69 0.48 0.10", "In 26 (6 O) 2.69 -0.13 0.28", "O 94 (In2Ga) 2.76 0.27 0.06", "O 142 (In2GaZn) 2.84 0.52 0.10", "O 121 (In4) 3.09 -0.21 0.11", "O 152 (InGaZn2) 3.17 0.22 -0.05", "O 146 (In3Zn) 3.32 0.20 0.22", "In 13 (5 O) 3.36 0.07 0.20", "O 114 (In3Zn) 3.38 0.01 0.20", "O 117 (In2Zn2) 3.40 0.48 0.15", "Zn 59 (4 O) 3.56 0.25 0.07", "O 93 (In3Zn) 3.58 0.46 0.34", "O 147 (In2Zn2) 3.59 0.35 0.00", "O 95 (In3Zn) 3.81 0.20 0.12", "Zn 69 (4 O) 3.88 -0.10 -0.02"]}, "initial-state_shifts_in_r²SCAN_of_the_cell's_95_O_other_than_a_hydroxyl's": {"mean_change_from_the_perfect_film_of_the_11_within_4_Å_eV": 0.14, "greatest_eV": {"here": 0.94, "at_the_same_sites_in_the_perfect_film": 0.92}, "number_over_+0.8_eV": {"here": 1, "at_the_same_sites_in_the_perfect_film": 1}}, "rough_addition_to_the_shifts_beside_the_defect_if_it_were_alone,_with_no_background_or_free_carriers,_as_a_point_charge_in_the_film's_calculated_static_permittivity_eV": 0.18, "mean_seconds_for_one_hole_on_16_vCPUs,_with_the_last_two_starting_from_r²SCAN's_orbitals": {"the start in PBEsol": 216, "r²SCAN": 352, "LAK": 472, "HSE06": 2008}, "run_times": ["r²SCAN ground state, with core levels and field gradients, in VASP, 2 runs (168 to 169 atoms): 646 to 803 s each on 16 vCPUs (AMD EPYC).", "single points with a core hole in r²SCAN, then LAK, then HSE06, in VASP, 2 runs (169 atoms): 2,793 to 3,303 s each on 16 vCPUs (AMD EPYC, Intel Xeon).", "LAK ground state, with core levels and field gradients, in VASP (169 atoms): 756 s on 16 vCPUs (Intel Xeon).", "HSE06 ground state, with core levels and field gradients, in VASP (169 atoms): 2,771 s on 16 vCPUs (AMD EPYC)."]}